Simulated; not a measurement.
{"formula": "C8H24Cl6N2Re", "space_group": "Fm-3m", "property": "refractive index and optical absorption", "method": {"name": "r²SCAN+rVV10 by independent particles, moved to HSE06's gap, without excitons, local fields, phonons or spin–orbit coupling", "program": "dft", "known_error": "We have no test on magnets, and in our tests on 54 other crystals with direct gaps over 1.2 eV, it missed the refractive index measured below the gap by 3% on average."}, "notes": ["In a magnet one shift for all transitions is crude, and those within an ion's own shell, which colour many such crystals, are missing. If p, d or f levels of Re form a band edge, spin–orbit coupling mixes them, which can brighten a weak or forbidden transition, though not one that parity forbids.", "Spin–orbit coupling, which is left out, may change the gap and this spectrum.", "The onsets share the error of HSE06's gap. In our one test on a magnet of a 4d or 5d metal HSE06's gap was about 2 eV wider than the measured one, and in 44 magnetic insulators of 3d metals it missed by 0.7 eV on average.", "The remaining notes are on the crystal's structure and ground state.", "Without a U, the gap in r²SCAN+rVV10 of a compound with moments on an open d shell can be several times too narrow.", "With spin–orbit coupling a gap in r²SCAN+rVV10 is usually too narrow, so it needn't be nearer the real one than the gap without.", "The magnetic orders were compared without spin–orbit coupling, which is strong on Re, and can change which is lowest.", "r²SCAN+rVV10 can choose the wrong magnetic order, or give one to a crystal that really has none."], "caution": "The crystal's structure or ground state is in some doubt; see the notes after the results.", "values": {"refractive_index_at_long_wavelengths": 1.6, "electronic_permittivity": 2.55, "refractive_index_at_589_nm": 1.62, "abbe_number": 30, "onset_of_direct_absorption_at_1_per_μm_eV": 4.85, "onset_above_band_gap_eV": 1.55, "onset_of_direct_absorption_at_10_per_μm_eV": 4.88, "direct_absorption_at_589_nm_per_μm": 0, "efficiency_of_an_ideal_solar_cell_0.5_μm_thick_by_direct_absorption_percent": 0.0}, "structure": {"cell": {"a": 12.864}, "sites": [["N", "8c", 0.25, 0.25, 0.25], ["H", "96k", 0.1348, 0.1348, 0.2668], ["Re", "4a", 0, 0, 0], ["C", "32f", 0.317, 0.317, 0.317], ["Cl", "24e", 0.1839, 0, 0]], "relaxed_in": "r²SCAN+rVV10", "starting_structure": "a measured one from the Crystallography Open Database"}, "ground_state": {"method": "r²SCAN+rVV10", "program": "dft", "energy_above_hull_meV_per_atom": 100, "magnetic_order": "ferromagnetic", "kind_of_order_is_decided_in_this_method": false}, "notes_on_the_results": {"notes": ["Every transition is moved up by 0.97 eV, which makes the least direct gap 4.36 eV, as in HSE06. The band gap in HSE06 is 3.30 eV, and without a phonon or the flip of a spin nothing is absorbed between the two.", "The transition across r²SCAN+rVV10's least direct gap, at L, is forbidden or nearly so: its Kane energy 2|p|²/m is under 0.01 eV. The first transition at that point whose mean Kane energy is 1 eV or more lies 0.62 eV higher.", "Direct absorption that is under 1 per μm, but can still matter in a thick piece, begins at the least direct gap of 4.36 eV.", "Up to 11 eV, the mean ε₂, smoothed by 0.1 eV, has 7 peaks, of which the lowest in energy and the most prominent are 4.1 at 5.0 eV, 1.9 at 6.4 eV, 3.3 at 7.9 eV and 2.6 at 8.4 eV.", "The remaining notes are on the crystal's structure and ground state.", "The magnetic order is undecided, since the lowest states are too close to rank with confidence. The spins lie 9.1 Å or more apart and hardly couple, so they would be paramagnetic at all but the lowest temperatures."]}, "run_times": {"this_property": ["HSE06 single point with band energies (41 atoms, 16 k-points, bands at 3 k-points, spin-polarised): 26 s on 16 vCPUs (AMD EPYC).", "r²SCAN+rVV10 single point with independent-particle optics (41 atoms, 4×4×4 k-mesh, 185 bands, k·p interpolation between the k-points, spin-polarised): 25 s on 16 vCPUs (AMD EPYC).", "r²SCAN+rVV10 single point with independent-particle optics (41 atoms, 4×4×4 k-mesh, 1 k-point for the optics, 68 empty bands, spin-polarised): 35 s on 16 vCPUs (AMD EPYC).", "Together these used 23 vCPU-minutes."]}}